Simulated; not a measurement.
{"formula": "Na3HoEr2Te6", "space_group": "C2/m", "property": "band gap", "method": {"name": "HSE06, without phonons or spin–orbit coupling, but for the values that name the coupling", "program": "our DFT code", "known_error": "In our tests on six semiconductors with 4f electrons in the core, HSE06's gap was narrower than the measured one, mostly an edge of absorption, by 0.35 eV on average and by up to 0.6."}, "notes": ["HSE06's band edges were sought on its k-mesh, at points where the ground state's bands lie at or near their edges, and where its own levels pointed to a narrower gap. So a place that symmetry doesn't fix is usually taken from those bands, and is only rough.", "Real 4f levels can lie within the gap, and absorb light below it.", "Coordinates of k are in the reciprocal axes of the conventional cell.", "The remaining notes are on the crystal's structure and ground state.", "Ho and Er are calculated as trivalent, with their 4f electrons held in the core, so those moments and levels are left out. Their PAW files are pslibrary's, regenerated with an added f projector that was set by agreement with VASP.", "The ground state's values with spin–orbit coupling are our DFT code's without it, plus the changes that VASP finds in r²SCAN, since our DFT code can't add it with our PAW files that hold 4f electrons in the core."], "caution": "The crystal's structure or ground state is in some doubt; see the notes after the results.", "values": {"band_gap_eV": 1.81, "gap_type": "indirect", "valence_top_at": "Γ", "conduction_bottom_at": "zone-boundary point k = (0, 1, 0)", "least_direct_gap_eV": 2.5, "least_direct_gap_at": "near k = (0, 0.8, 0)", "band_gap_with_spin_orbit_eV": 1.5, "least_direct_gap_with_spin_orbit_eV": 2.36}, "structure": {"cell": {"a": 7.553, "b": 13.079, "c": 7.838, "beta": 108.74}, "sites": [["Na", "2a", 0, 0, 0], ["Na", "4g", 0, 0.3337, 0], ["Ho", "2d", 0, 0.5, 0.5], ["Er", "4h", 0, 0.1668, 0.5], ["Te", "4i", 0.2436, 0, 0.7334], ["Te", "8j", 0.245, 0.3329, 0.7335]], "relaxed_in": "r²SCAN+rVV10", "starting_structure": "a calculated one from the Alexandria database"}, "ground_state": {"method": "r²SCAN+rVV10", "program": "our DFT code", "energy_above_hull_meV_per_atom": 0, "band_gap_eV": 1.47, "band_gap_with_spin_orbit_eV": 1.16, "magnetic_order_without_4f_moments": "none"}, "notes_on_the_results": {"notes": ["The gap with spin–orbit coupling is HSE06's, less the 0.31 eV that the coupling takes from the gap in VASP's r²SCAN on this structure. That is only an estimate, and may be too wide, since VASP's band edges weren't searched for. The least direct gap with it is estimated in the same way. The coupling can't be added in our DFT code, since our PAW files with 4f electrons in the core are only scalar-relativistic.", "The remaining notes are on the crystal's structure and ground state.", "The ground state's band edges weren't searched for again with spin–orbit coupling, so its gap with that may be too wide."]}, "run_times": {"this_property": ["Our DFT code, HSE06 single point with band energies (12 atoms, 36 k-points, bands at 5 k-points): 4.7 min on 16 vCPUs (Intel Xeon)."]}}